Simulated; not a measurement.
{"formula": "CuSbSe2", "space_group": "Pnma", "property": "point defect", "of": {"defect": "interstitial Se"}, "method": {"name": "HSE06 supercell at one k-point, with the atoms held where r²SCAN+rVV10 left them after a search in PBEsol, and corrected for its size", "program": "VASP 6.6.1, with our DFT code for the band gap and the permittivities, and pydefect 0.10.1 for the correction", "known_error": "This sort of defect wasn't checked systematically, but donors' levels deeper than 0.1 eV were 0.3 eV from measured ones on average, and anion vacancies' 0.5 eV."}, "notes": ["Charges from +2 to −2 were calculated, in a supercell of 64 atoms whose images lie 10.2 Å apart. There, at one mean-value k-point, away from Γ, VASP relaxed 16 defect structures with PBEsol, and then, with r²SCAN+rVV10, the best at each charge that the defect held. A relaxation stops, often at its first step in the second functional, once it is predicted to gain under 4 meV more in the first or 8 meV in the second, and that gain is counted. One that runs out of steps may have up to 50 meV left. The size correction (after Kumagai and Oba) uses a static permittivity of 16 to 55 by axis.", "Each charge's spin was chosen at a k-point that splits degenerate levels, and in PBEsol unless another came close there, so a higher one may be the true one. Only its likeliest places were calculated, so a lower one may have been missed. Only the nearest neighbours are listed, so longer bonds may be left out.", "The remaining notes are on the crystal's structure and ground state.", "r²SCAN+rVV10 puts Cu's and Ag's filled d levels too high, so such a compound's gap is typically 0.6 to 1.1 eV too narrow, and can close."], "caution": "Some of these results are doubtful; see the notes after them.", "values": {"host_band_gap_eV": 1.21, "stable_charges": [1, 0, -2], "transition_levels": [{"charges": "+1/0", "above_valence_band_eV": 0.22, "below_conduction_band_eV": 0.99}, {"charges": "0/-2", "above_valence_band_eV": 1.03, "below_conduction_band_eV": 0.18}]}, "structure": {"cell": {"a": 6.347, "b": 3.969, "c": 14.923}, "sites": [["Cu", "4c", 0.2462, 0.25, 0.1716], ["Sb", "4c", 0.2749, 0.25, 0.9404], ["Se", "4c", 0.1213, 0.25, 0.3236], ["Se", "4c", 0.3756, 0.25, 0.5972]], "relaxed_in": "r²SCAN+rVV10", "starting_structure": "a calculated one from the Materials Project"}, "ground_state": {"method": "r²SCAN+rVV10", "program": "our DFT code", "energy_above_hull_meV_per_atom": 0, "magnetic_order": "none"}, "notes_on_the_results": {"notes": ["VASP then ran HSE06 on five of the defect's structures and on the perfect cell, with the atoms held. Those are the states that were stable in r²SCAN or might become so, and the hybrid hasn't tested any other charge. The valence-band top is the perfect cell's highest level, moved by r²SCAN's step from its k-point to the true top, and the gap of 1.2 eV is HSE06's by our DFT code. These values leave out spin–orbit coupling, which narrows the ground state's gap by 0.04 eV.", "As the Fermi level rises through the gap, the defect's charge goes from +1 to 0, then −2. (+1/0) lies 0.22 eV above the valence-band top and 0.99 eV below the conduction-band bottom. (0/−2) lies 1.03 eV above the valence-band top and 0.18 eV below the conduction-band bottom. It takes more than one electron at once (negative U), and there the charge −1 lies 0.28 eV higher.", "Counting from the valence-band top, the study from r²SCAN+rVV10's energies, in the same gap, has (+1/0) at 0.39 eV; (0/−2) at 0.96 eV.", "At a charge of −2, it has 2 Cu at 2.37 Å and 1 Sb at 2.56 Å. At a charge of 0, it has 1 Se at 2.39 Å, 2 Cu at 2.50 to 2.79 Å and 1 Sb at 2.65 Å, and one Se atom has moved 1.3 Å away from it. At a charge of +1, with one unpaired electron and 64% of the atoms' spin on one Cu and two Se, it has 1 Se at 2.37 Å, 2 Cu at 2.48 to 2.66 Å and 1 Sb at 2.72 Å, and one Se atom has moved 1.3 Å away from it.", "That near the conduction-band bottom, and at so high a charge, (0/−2) may not lie in the gap at all, given the error of the correction for the cell's size."]}, "run_times": {"this_property": ["Our DFT code, r²SCAN single point, 2 runs (16 atoms): 11 s (24 k-points) and 31 s (112 k-points) on 4 vCPUs (AMD EPYC).", "Our DFT code, r²SCAN single point with band energies, 3 runs (16 atoms, 72 k-points): from 9 s (bands at 32 k-points) to 17 s (bands at 95 k-points) on 16 vCPUs (AMD EPYC), summing to 36 s.", "Our DFT code, r²SCAN single point with band energies, 2 runs (16 atoms): 22 s (72 k-points, bands at 6 k-points) and 24 s (64 k-points, bands at 4 k-points) on 4 vCPUs (AMD EPYC).", "Our DFT code, HSE06 single point with band energies (16 atoms, 64 k-points, bands at 3 k-points): 3.3 min on 32 vCPUs (AMD EPYC).", "Our DFT code, HSE06 single point (16 atoms, 64 k-points): 2.2 min on 32 vCPUs (AMD EPYC).", "Our DFT code, r²SCAN DFPT Γ-point phonons, permittivity and Born charges with their ground state (16 atoms, 72 k-points, 200-point k-mesh for the density and further k-points of its own for the field's response): 6.0 min on 16 vCPUs (AMD EPYC).", "pydefect, finite-size charge corrections, 19 runs: 2 to 5 s each on 4 vCPUs (AMD EPYC), summing to 53 s.", "Its runs, timed or not, include those on the perfect crystal, and the semilocal search for the defect's structures."]}}